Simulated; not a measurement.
{"formula": "Sc2CoPd", "space_group": "P4/mmm", "property": "plasma frequency and Fermi velocity", "method": {"name": "r²SCAN", "program": "The DFT code and BoltzTraP2 26.3.1", "known_error": "In our tests on 28 metals, its plasma frequencies missed the measured ones by 13% in the median and were mostly too high, most of all in the magnets Fe and FeSn, at 1.7 and 2.6 times the measured."}, "notes": ["BoltzTraP2 interpolated the bands from 264 irreducible k-points. The sums over the Fermi surface are at 300 K, without spin–orbit coupling. The plasma frequency is Drude's, unscreened. All electrons are taken to have one mean free path λ, which isn't calculated. Correlations that make electrons heavier are left out.", "These are the figures of the magnetic order that is given, and can change much with that order.", "The remaining notes are on the crystal's structure and ground state.", "r²SCAN can give a metal moments that are too large, or that the real one lacks, and can choose the wrong order."], "caution": "The crystal's structure or ground state is in some doubt; see the notes after the results.", "values": {"plasma_frequency_eV": 5.26, "rms_fermi_velocity_1e5_m_per_s": 6.68, "resistivity_times_mean_free_path_1e-16_ohm_m2": 12.4, "lowest_plasma_frequency_eV": 4.73, "highest_plasma_frequency_eV": 5.5, "resistivity_times_mean_free_path_along_best_axis_1e-16_ohm_m2": 11.3, "resistivity_times_mean_free_path_along_worst_axis_1e-16_ohm_m2": 15.3, "spin_polarisation_of_current_percent": 40}, "structure": {"cell": {"a": 3.226, "c": 6.434}, "sites": [["Sc", "2g", 0, 0, 0.2369], ["Co", "1c", 0.5, 0.5, 0], ["Pd", "1d", 0.5, 0.5, 0.5]], "relaxed_in": "r²SCAN", "starting_structure": "a calculated one from the Alexandria database"}, "ground_state": {"method": "r²SCAN", "program": "dft", "energy_above_hull_meV_per_atom": 0, "magnetic_order": "ferromagnetic"}, "notes_on_the_results": {"notes": ["The plasma frequency is 5.50 eV in the ab plane and 4.73 along c, with a root mean square of 5.26.", "The resistivity times λ is 11.3 × 10⁻¹⁶ Ω m² in the ab plane and 15.3 along c, with a harmonic mean of 12.4.", "The mean plasma frequency is 4.39 eV for the majority spin and 2.89 eV for the minority spin, which add in squares. In these sums the two spins have 0.28 and 0.12 states per eV and atom, with root-mean-square velocities of 6.70 and 6.65 × 10⁵ m/s. With one relaxation time, the current's spin polarisation is 40%, in favour of the majority spin.", "The remaining notes are on the crystal's structure and ground state.", "Learned potentials relaxed some other structures of this formula and put them higher, and DFT didn't calculate them, so one may still be lower."]}, "run_times": {"this_property": ["r²SCAN single point with band energies, 3 runs (4 atoms, 3,600 k-points, spin-polarised): from 9 s (bands at 108 k-points) to 19 s (bands at 320 k-points) on 16 vCPUs (AMD EPYC), summing to 37 s.", "BoltzTraP2, band interpolation and Boltzmann transport, 2 runs (4 atoms, 7 bands): 15 s (108 irreducible k-points) and 23 s (264 irreducible k-points) on 4 vCPUs (AMD EPYC).", "Together these used 12 vCPU-minutes."]}}